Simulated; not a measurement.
{"formula": "Ag4ZrSe4", "space_group": "I-42m", "property": "lattice thermal conductivity", "of": {"temperature_K": 300}, "method": {"name": "harmonic phonons by finite displacements in r²SCAN+rVV10", "program": "Our DFT code for the forces and phonopy 4.13 for the interpolation, with our own scripts for the force constants and sums", "known_error": "In our tests of r²SCAN, 11 of 136 crystals with a measured structure had an imaginary mode, and in 7 crystals whose lowest mode was at 20i to 73i cm⁻¹, VASP's lay within 9 cm⁻¹ of it."}, "notes": ["Wavevectors q are in the reciprocal axes of the conventional cell.", "The remaining notes are on the crystal's structure and ground state.", "r²SCAN+rVV10 puts Cu's and Ag's filled d levels too high, so such a compound's gap is typically 0.6 to 1.1 eV too narrow, and can close."], "values": {"conductivity_W_per_m_K": null}, "structure": {"cell": {"a": 6.235, "c": 11.824}, "sites": [["Ag", "4c", 0, 0.5, 0], ["Ag", "4e", 0, 0, 0.2642], ["Zr", "2a", 0, 0, 0], ["Se", "8i", 0.2375, 0.2375, 0.1251]], "relaxed_in": "r²SCAN+rVV10", "starting_structure": "a calculated one from the Alexandria database"}, "ground_state": {"method": "r²SCAN+rVV10", "program": "our DFT code", "energy_above_hull_meV_per_atom": 80, "magnetic_order": "none"}, "notes_on_the_results": {"notes": ["No conductivity was calculated, since the Boltzmann equation needs every phonon to be real.", "There are imaginary modes at 1 of the 4 wavevectors that were calculated. The lowest calculated mode is 11i cm⁻¹ at q = (1/2, 1/2, 0). It has 66% of its kinetic energy on Ag and 34% on Se, and moves the atoms mostly perpendicular to c. Ag moves furthest. So the crystal would probably distort at 0 K, unless zero-point motion prevents it. Heat can make such a structure stable, which harmonic phonons can't show."]}, "run_times": {"this_property": ["Our DFT code, r²SCAN+rVV10 single point (9 atoms, 128 k-points): 19 s on 4 vCPUs (AMD EPYC).", "Our DFT code, r²SCAN+rVV10 single point, 39 runs: from 13 s (9 atoms, 128 k-points) to 59 s (18 atoms, 64 k-points) on 16 vCPUs, summing to 17 min.", "Our DFT code, r²SCAN DFPT permittivity and Born charges with their ground state (9 atoms, 75 k-points, further k-points of its own for the field's response): 68 s on 4 vCPUs (Intel Xeon Platinum 8488C).", "phonopy, phonon spectrum and thermal properties from given force constants (9 atoms): 2 s on 4 vCPUs (AMD EPYC).", "phonopy, phonon density of states from given force constants (9 atoms): 2 s on 4 vCPUs (AMD EPYC).", "Together these used 4.6 vCPU-hours."]}}